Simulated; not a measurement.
{"film": "amorphous InGaZnO₄ (cooled at 270 K/ps)", "defect": "one H in an oxygen vacancy", "method": "Plane-wave PAW DFT in VASP 6.6.1, with the potentials In_d, Ga_d_GW, Zn, O and H, at 450 eV, in a periodic amorphous cell of about 72 metal atoms, made self-consistent at the one k-point (¼, ¼, ¼). Each run begins with a rough one in PBEsol, which in a charged cell gives a BRMIX warning, as it starts from neutral atoms. Every run is a single point at a structure that r²SCAN relaxed in our DFT code, in a cell that a learned potential had quenched. A defect's structure is a minimum from a search about one site. It needn't be the lowest there, nor its charge the stable one. The cell has one defect for about 100 O, and a uniform background cancels any charge. Its O are matched to the perfect film's by the least movement, which also names any vacant site, and a distance from the defect is from the nearest of that site and its H. r²SCAN and LAK are meta-GGAs, and HSE06 is a screened hybrid. A quadrupole coupling, as NMR sees it, is C_Q = eQV_zz/h, where V_zz is the largest principal value in size of the electric field gradient at the nucleus, with the atoms at rest and no spin. η is that tensor's asymmetry, from 0 to 1, and near 1 the sign of C_Q means little. Q is 2.85783 for ²H, −25.58 for ¹⁷O, 772 for ¹¹⁵In, 107 for ⁷¹Ga and 122 for ⁶⁷Zn, in mb (Pyykkö, Mol. Phys. 116, 1328, 2018), the last good to 8%. The cores are frozen, so their polarisation is left out. The atoms described are any H, any hydroxyl's O, the nearest metal to any H on metal and, where electrons are trapped, the nearby metal or pair of metals whose spheres gain most s electrons in r²SCAN. Beside an H, those must also match the metals that hold the electrons in our DFT code. If that leaves no O or no metal, the most changed one is added, which is that within 4 Å whose 1s level the defect moves most, up or down. In, Ga and Zn count as bonded to O within 2.65, 2.35 and 2.5 Å, and to H within 2.45, 2.2 and 2.25, and H to O within 1.3.", "film's_making": "The film is modelled by 8 cubic, periodic and stoichiometric cells of 168 atoms, with no surface and no hydrogen of their own. A learned potential cooled each from a melt, at 270 K/ps from 1,900 to 700 K, at no pressure. r²SCAN relaxed the cells to zero pressure, though a cube keeps a shear stress of about 1 GPa, and aged them: it put a vacancy (neutral, and +2) or a proton at each O, or a hydride beside each metal atom, relaxed, undid that and relaxed again, and kept any form that was over 0.04 eV lower with no O–O or metal–metal bond. A wider search can still find lower ones. A sputtered or ALD film isn't made so, and its structure may differ.", "known_errors": "Against PySCF's r²SCAN with all electrons in 11 small molecules, the gradients at In, Ga and Zn were on average 10 to 12% too small with the usual potentials, and 2 to 4% with semicore ones, which free the next s and p shells. With either they were about 4% too small at O, and 3% too large at H. In four cells of amorphous InGaZnO₄, semicore potentials raised In's by 10%, Ga's by 9% and Zn's by 4%. No value here is corrected for that. In five defects' cells with the usual potentials, a cutoff of 600 eV or four k-points moved an element's in r²SCAN by under 1% on average. No larger cell was tried, and no second code has repeated a film.", "lab_check": "Against seven measured couplings of Zn, Ga and O in crystalline oxides and hydroxides, r²SCAN's median miss was 20%, which misses our bar of 15%, LAK's 20% and HSE06's 18%. r²SCAN's were 20 to 26% too small at three Ga, 43% at the one Zn, and up to 17% too large at three O. With semicore potentials, which we tried afterwards, its median miss was 18%. We found none at In or H, or in a film.", "series": "Quadrupole couplings: single H atoms in oxygen vacancies in amorphous InGaZnO₄ (cooled at 270 K/ps)", "cell": {"name": "cell 1, site 118", "atoms_with_no_defect": "In24 Ga24 Zn24 O96", "side_Å": 13.06, "film's_density_g/cm³": 5.75}, "charge": "−1", "hydrogen_is": "H on metal", "metals_about_the_vacant_site_in_the_perfect_film": "In2GaZn", "atoms_within_4_Å_of_the_defect_or_described_below,_by_their_numbers_in_this_cell,_xyz_in_Å": "the vacant site: 0.18 0.15 0.14; H 167: 0.00 0.00 0.00; Ga 39: -0.76 0.50 -1.31; Zn 55: 2.11 0.21 0.22; In 9: -0.04 -2.11 0.67; O 110: 1.63 0.69 2.05; O 109: 1.94 0.28 -1.73; O 131: -2.49 0.70 -0.71; O 83: 2.07 -1.73 0.97; O 129: -0.86 -1.19 2.41; O 85: -0.83 -0.79 -2.65; O 144: 0.79 -2.58 -1.30; O 121: -0.64 3.09 -0.05; O 125: -1.92 -2.53 -0.24; O 159: -0.57 1.82 -2.62; In 17: 0.53 -0.08 3.62; In 10: 1.28 -1.37 -3.01; O 134: 3.26 1.90 0.45; In 13: -2.59 2.45 0.41; Ga 37: 2.39 1.98 -2.33; Zn 71: 2.66 -2.76 -0.63; In 21: -1.27 -2.87 -2.33; Ga 45: 2.88 2.02 2.26", "about_this_form": ["Its H is bonded as at charge +1, and metals nearby trap the two further electrons. Except in Ga-rich films with no In, such forms nearly always lie over their site's form at +1 in HSE06, even with the Fermi level at the conduction edge.", "The film doesn't go back once this defect is undone, so its changes include a lasting rearrangement."], "nuclei": [{"nucleus": "²H of atom 167", "is": "an H on metal", "neighbours_(and_how_many_O_each_metal_has)": "Ga at 1.59 Å (3 O), Zn at 2.13 Å (4 O), In at 2.21 Å (5 O); nearest O at 2.62 and 2.69 Å", "C_Q_MHz": {"r²SCAN": 0.069, "LAK": 0.072, "HSE06": 0.07}, "η": {"r²SCAN": 0.23, "LAK": 0.23, "HSE06": 0.25}}, {"nucleus": "¹⁷O of atom 134", "is": "the most changed O within 4 Å", "neighbours_(and_how_many_O_each_metal_has)": "Ga at 1.84 Å (4 O), Ga at 1.86 Å (4 O), Zn at 2.06 Å (4 O)", "from_the_defect_Å": 3.56, "in_the_perfect_film": "Ga at 1.86 Å (4 O), Ga at 1.90 Å (4 O), Zn at 1.96 Å (4 O)", "moved_from_there_Å": 0.27, "in_the_perfect_film_in_r²SCAN": {"C_Q_MHz": 5.44, "η": 0.27}, "C_Q_MHz": {"r²SCAN": 4.2, "LAK": 3.93, "HSE06": 4.33}, "η": {"r²SCAN": 0.57, "LAK": 0.58, "HSE06": 0.61}}, {"nucleus": "⁷¹Ga of atom 39", "is": "the nearest metal to an H on metal", "neighbours": "O at 1.84, 1.86 and 1.87 Å; H at 1.59 Å; nearest metal Zn at 2.93 Å", "from_the_defect_Å": 1.59, "in_the_perfect_film": "O at 1.83, 1.83, 1.86 and 1.86 Å; nearest metal Zn at 2.89 Å", "moved_from_there_Å": 0.07, "in_the_perfect_film_in_r²SCAN": {"C_Q_MHz": 15.8, "η": 0.56}, "C_Q_MHz": {"r²SCAN": 18.3, "LAK": 18.2, "HSE06": 18.7}, "η": {"r²SCAN": 0.87, "LAK": 0.87, "HSE06": 0.86}}, {"nucleus": "¹¹⁵In of atom 17", "is": "a metal with a share of the trapped electrons", "neighbours": "O at 2.06, 2.15 and 2.63 Å; nearest metal In at 2.83 Å", "from_the_defect_Å": 3.51, "in_the_perfect_film": "O at 2.10, 2.13, 2.14, 2.15 and 2.17 Å; nearest metal In at 3.19 Å", "moved_from_there_Å": 2.28, "s_electrons_gained_in_r²SCAN": 0.26, "in_the_perfect_film_in_r²SCAN": {"C_Q_MHz": -144, "η": 0.93}, "C_Q_MHz": {"r²SCAN": 434, "LAK": 429, "HSE06": 455}, "η": {"r²SCAN": 0.73, "LAK": 0.76, "HSE06": 0.74}}], "other_atoms_within_4_Å": {"columns": "the atom (and its neighbours), its distance from the defect in Å, C_Q in MHz in the perfect film in r²SCAN, the same here in r²SCAN, LAK and HSE06, and η here in r²SCAN", "rows": ["Zn 55 (4 O and 1 H, was 4 O) 1.93 19.3 33.7 34.4 34.1 0.67", "In 9 (5 O and 1 H, was 6 O) 2.21 157 200 200 214 0.16", "O 110 (InGaZn, was In2Ga) 2.46 3.78 3.72 3.35 3.94 0.43", "O 109 (InGaZn) 2.57 5.24 5.05 4.70 5.23 0.45", "O 131 (InGaZn) 2.69 -2.39 2.39 2.24 2.47 0.79", "O 83 (InZn3) 2.79 2.11 2.67 2.65 -2.77 0.96", "O 129 (In2Ga) 2.82 5.88 5.62 5.13 5.88 0.48", "O 85 (In3Ga) 2.89 1.80 1.79 1.66 1.87 0.50", "O 144 (In3Zn) 2.99 3.72 3.65 3.37 3.83 0.59", "O 121 (In2Ga, was In3) 3.06 4.05 3.64 3.42 3.78 0.14", "O 125 (In2GaZn) 3.18 -0.90 0.87 0.73 0.94 0.71", "O 159 (InGa2) 3.24 4.63 4.30 4.12 4.48 0.38", "In 10 (6 O) 3.55 -73 115 113 119 0.56", "In 13 (5 O) 3.59 -209 -139 -137 -148 0.58", "Ga 37 (4 O) 3.79 12.8 15.9 16.0 16.6 0.84", "Zn 71 (4 O) 3.89 21.4 20.4 20.6 20.7 0.31", "In 21 (6 O) 3.91 151 -132 -130 -141 0.77", "Ga 45 (4 O) 3.91 22.6 17.9 17.9 18.5 0.75"]}, "run_times": ["r²SCAN ground state, with core levels and field gradients, in VASP, 2 runs (168 atoms): 793 to 1,014 s each on 16 vCPUs (AMD EPYC).", "LAK ground state, with core levels and field gradients, in VASP (168 atoms): 884 s on 16 vCPUs (Intel Xeon).", "HSE06 ground state, with core levels and field gradients, in VASP (168 atoms): 3,185 s on 16 vCPUs (AMD EPYC)."]}